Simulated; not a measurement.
{"formula": "BaSr3Ag", "space_group": "Pm-3m", "property": "electric field gradients and quadrupole couplings", "method": {"name": "r²SCAN", "program": "dft", "known_error": "These runs use the DFT code's usual PAW data, as the ground state did."}, "notes": ["The gradients are for atoms at rest. Vzz is the tensor's principal value of largest size. A coupling is the size of eQVzz/h, for the isotope's tabulated quadrupole moment Q (Stone, IAEA, INDC(NDS)-0833, 2021).", "The gradients are those of the magnetic state, whose order, uneven filling of the orbitals or slight distortion can give a site a gradient or an asymmetry that the structure's symmetry forbids. Where it makes a site's atoms differ, the largest is given. An NQR line leaves out the hyperfine field of that order, which would split it."], "caution": "The crystal's structure or ground state is in some doubt; see the notes after the results.", "structure": {"cell": {"a": 6.351}, "sites": [["Ba", "1a", 0, 0, 0], ["Sr", "3c", 0, 0.5, 0.5], ["Ag", "1b", 0.5, 0.5, 0.5]], "relaxed_in": "r²SCAN", "starting_structure": "a calculated one from the Alexandria database"}, "values": {"sites": {"Ba": {"Vzz_1e21_V_per_m2": 0.0}, "Sr": {"Vzz_1e21_V_per_m2": -7.31, "asymmetry": 0.0, "Vzz_axis": "along ⟨100⟩ (towards a neighbouring Ag)", "isotope": "87Sr", "quadrupole_coupling_size_MHz": 53.9, "highest_NQR_line_MHz": 8.99}, "Ag": {"Vzz_1e21_V_per_m2": 0.0}}}, "ground_state": {"method": "r²SCAN", "program": "dft", "energy_above_hull_meV_per_atom": null, "magnetic_order": "ferromagnetic"}, "notes_on_the_results": {"notes": ["Among the atoms of Sr, Vzz lies along 3 different directions.", "The remaining notes are on the crystal's structure and ground state.", "DFT often gives a metal weak moments that the real one lacks, so this one's may not be real.", "We don't give the energy above the hull, which is in doubt."]}, "run_times": {"this_property": ["r²SCAN single point with electric field gradients (5 atoms, 1,458 k-points, spin-polarised): 3.8 min on 4 vCPUs (Intel Xeon).", "r²SCAN single point with electric field gradients on a coarser k-mesh as a check (5 atoms, 686 k-points, spin-polarised): 2.2 min on 4 vCPUs (Intel Xeon).", "Together these used 24 vCPU-minutes."]}}